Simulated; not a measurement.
{"formula": "Ba2RhP", "space_group": "R3m", "property": "electric field gradients and quadrupole couplings", "method": {"name": "r²SCAN+rVV10", "program": "dft", "known_error": "In our tests on 74 crystals, 83 quadrupole couplings of various elements lay typically 10% from the measured ones, and within 25% four times in five, though small ones can be far off."}, "notes": ["The gradients are for atoms at rest. Vzz is the tensor's principal value of largest size. A coupling is the size of eQVzz/h, for the isotope's tabulated quadrupole moment Q (Stone, IAEA, INDC(NDS)-0833, 2021). A site's number counts its element's sites in the structure's order."], "caution": "Some of these results are doubtful; see the notes after them.", "values": {"sites": {"Ba1": {"Vzz_1e21_V_per_m2": -6.27, "asymmetry": 0.0, "Vzz_axis": "along c", "isotope": "137Ba", "quadrupole_coupling_size_MHz": 35.8, "highest_NQR_line_MHz": 17.9}, "Ba2": {"Vzz_1e21_V_per_m2": -6.07, "asymmetry": 0.0, "Vzz_axis": "along c", "isotope": "137Ba", "quadrupole_coupling_size_MHz": 34.6, "highest_NQR_line_MHz": 17.3}, "Rh": {"Vzz_1e21_V_per_m2": 10.7, "asymmetry": 0.0}, "P": {"Vzz_1e21_V_per_m2": -3.85, "asymmetry": 0.0}}}, "structure": {"cell": {"a": 4.262, "c": 26.21}, "sites": [["Ba", "3a", 0, 0, 0], ["Ba", "3a", 0, 0, 0.157], ["Rh", "3a", 0, 0, 0.4116], ["P", "3a", 0, 0, 0.7454]], "relaxed_in": "r²SCAN+rVV10", "starting_structure": "a calculated one from the Alexandria database"}, "ground_state": {"method": "r²SCAN+rVV10", "program": "dft", "energy_above_hull_meV_per_atom": 55, "magnetic_order": "none"}, "notes_on_the_results": {"notes": ["At Rh and P, a coarser mesh of k-points may change the gradient by up to a quarter, or by 0.04 × 10²¹ V/m² where it is small."]}, "run_times": {"this_property": ["r²SCAN+rVV10 single point with electric field gradients, 2 runs (4 atoms): 13 s (3,200 k-points) and 17 s (8,788 k-points) on 16 vCPUs (AMD EPYC)."]}}